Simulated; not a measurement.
{"property": "adsorption energy", "adsorbate": "Cl", "adsorbate_name": "chlorine atom", "adsorbate_formula": "Cl", "surface": "bare wurtzite ZnO(10-10)", "series": ["Adsorption of single atoms on bare wurtzite ZnO(10-10), changing the element", "Adsorption of Cl on the bare nonpolar faces of hexagonal semiconductors, changing the compound", "Adsorption of Cl on bare oxides, changing the oxide", "Adsorption of Cl on wurtzite ZnO(10-10), changing how the surface is ended"], "definition": "The energy of the slab with one adsorbate, less those of the relaxed clean slab and the free adsorbate, so that a negative one means binding. It has no zero-point, thermal or spin–orbit term.", "method": "Plane-wave PAW DFT, with a dipole correction and Gaussian smearing of 0.01 eV, extrapolated to none. r²SCAN+rVV10 relaxed the slabs at a cutoff of 570 eV with the Γ point. rev-vdW-DF2, RPBE-D3 and HSE06-D3 are self-consistent single points on those structures, at 510 eV. D3 is the dftd3 library's, with zero damping for RPBE and Becke–Johnson damping for HSE06. The free adsorbate is in a box, at Γ. The DFT code's cutoffs are the middle of a smooth edge, and its single points have its search for lower electronic states. Its runs with the adsorbate are spin-polarised, with the total moment held. This state may have a partly filled band, so it and the clean slab also had single points with a Γ-centred 3×3 mesh, with a free moment, which ended at 0.3 μB. Those raise its energy in r²SCAN+rVV10 by 0.14 eV (6% of the first value), and give the values here. The structures were relaxed on the first mesh, from which the levels, moments and other properties come too.", "slab": "The slab was cut from the bulk crystal, with 4 bilayers, of which the lowest 2 are held. Its back is bare and relaxed. Its cell has 64 Zn and 64 O, and one adsorbate on one side, which is 0.75 per nm².", "search": "The learned potential PET-MAD with D3 proposed poses from 64 starts and 8 further moves. DFT took a few steps in 4 trials, and went on to relax 2. The search didn't look for reactions with the surface or for sites beneath it, which may lie lower. Starts were put in contact, so a barrier may lie between the gas and a structure here.", "known_errors": "Against 25 measured energies of small molecules on bare MgO, TiO₂ and ZnO, r²SCAN+rVV10 passed our check. It missed them by 0.12 eV on average (20% of their mean), always binding too strongly, and changes between like cases by 0.08 eV (23%). The other methods' errors in the energies were 9% in rev-vdW-DF2, 17% in RPBE-D3, 24% in HSE06-D3 and 19% in ωB97M-V. None of those adsorbates had Cl, so this case counts as unchecked. In 76 adsorptions of molecules on silicon and, less often, its oxide and nitride, mostly weak ones, the mean differences from our values corrected to CCSD(T) were 8% (0.05 eV) for r²SCAN+rVV10, 10% for rev-vdW-DF2, 12% for ωB97M-V, 15% for RPBE-D3 and 17% for HSE06-D3. In 70 random cases, two searches that were at least as thorough as this one differed by over 0.05 eV in five (by up to 1.2 eV, or about 50%), and in a sixth only one of them found a minimum with the molecule whole. So a lower structure is missed in a few per cent or more. In 25 cases, 1.3 to 2 times the area moved the energy by 0.02 eV on average (1%), and 0.19 at most. In 27 cases on nine crystalline faces, a slab half as thick again moved it by 0.01 eV on average (1%) and 0.08 at most, but on rutile TiO₂(110) the thickness moved it by up to 0.3 eV (12%).", "doubts": ["Some of these results are doubtful; see the notes after them."], "adsorption_energy_eV": {"r²SCAN+rVV10": -2.15, "rev-vdW-DF2": -2.14, "RPBE-D3": -2.08, "HSE06-D3": null}, "why_null": {"HSE06-D3": "It was run only on the first mesh, which is too coarse for this state."}, "the_same_from_half_of_Cl2_eV": {"r²SCAN+rVV10": -0.84, "rev-vdW-DF2": -0.72, "RPBE-D3": -0.78, "HSE06-D3": null}, "energy_from_the_free_adsorbate_on_the_first_mesh_which_is_too_coarse_eV": {"r²SCAN+rVV10": -2.29, "rev-vdW-DF2": -2.26, "RPBE-D3": -2.2, "HSE06-D3": -1.41}, "in_r²SCAN+rVV10": {"geometry": {"about": "A bond here is a distance within 0.4 Å of the sum of two covalent radii, or 0.3 Å with H.", "binding": "It is bonded to 2 Zn of the surface.", "bonds_to_the_surface": {"adsorbate Cl to surface Zn (which had bonds to 3 O)": {"ang": [2.36, 2.36], "bond_index_ICOBI": [0.26, 0.26]}}, "height_of_its_lowest_Cl_over_the_outermost_O_ang": 1.86, "largest_move_in_the_slab_but_for_H_ang": {"Zn": 0.44}, "shortest_distance_to_its_periodic_images_ang": 10.39}, "parts_of_the_energy_on_the_first_mesh_eV": {"straining_the_slab": 1.0, "joining_the_two_in_those_shapes": -3.29}, "rVV10's_term_within_the_whole_eV": -0.13, "bader_charges_e": {"net_on_the_adsorbate's_atoms": -0.62, "at_its_closest_bonds_before_and_after": {"surface Zn (which had bonds to 3 O)": [1.25, 1.28]}}, "shift_of_the_vacuum_level_on_adsorption_eV": 0.44, "moments_muB": {"free_adsorbate": 1.0, "clean_slab": 0.0, "slab_with_the_adsorbate": 1.0, "of_which_on_the_adsorbate_by_hirshfeld": 0.0, "largest_on_an_atom_of_the_slab": {"O": 0.08}}, "vibrations": {"about": "Harmonic and unscaled. The slab is fixed but for atoms bonded to the adsorbate (unless 6.5 or more times as heavy as their partner), so some modes are partly the slab's. The zero-point change is with all of it fixed. The adsorbed list has only modes with over 12% of their kinetic energy on the adsorbate. Modes against the surface are rough, and those under 100 cm⁻¹ aren't listed.", "adsorbed_per_cm": [290], "change_of_zero_point_energy_on_adsorption_eV": 0.03}, "structure": {"about": "In Å, from the slab's nearest atom, with z along the outward normal.", "cell_ang": [[12.903, 0.0, 0.0], [0.0, 10.392, 0.0], [0.0, 0.0, 26.0]], "adsorbate": ["Cl 1.46 -0.51 1.78"], "nearest_atoms_of_the_slab": ["Zn 0.00 0.00 0.00", "Zn 2.93 0.00 0.00", "O 1.47 -0.70 -1.15", "Zn 1.47 -2.61 -0.87", "O -0.15 1.89 -0.11", "O 3.08 1.89 -0.11", "O -0.13 -3.32 -0.08", "O 3.06 -3.32 -0.08", "Zn 1.46 2.46 -0.91", "O -1.68 -0.66 -0.89"]}}, "orbital_levels_from_the_vacuum_eV": {"about": "A thin slab's edges differ from a thick crystal's, and may be those of either face. An empty level within 1.2 eV of the vacuum is left out.", "r²SCAN+rVV10": {"clean_slab_over_the_whole_zone": {"highest_filled": -5.9, "lowest_empty": -4.64}, "free_adsorbate": {"highest_filled": -8.41, "lowest_empty": -7.13}, "with_the_adsorbate_on_the_mesh": {"highest_filled": -6.36, "lowest_empty": -6.28, "shares_of_those_on_the_adsorbate": [0.0, 0.0]}}, "HSE06": {"clean_slab_over_the_whole_zone": {"highest_filled": -6.7, "lowest_empty": -4.16}, "free_adsorbate": {"highest_filled": -9.18, "lowest_empty": -6.64}, "with_the_adsorbate_on_the_mesh": {"highest_filled": -6.99, "lowest_empty": -6.73, "shares_of_those_on_the_adsorbate": [0.0, 0.0]}}}, "notes_on_the_results": {"doubts": ["In HSE06, the DFT code gave the warning gap_may_close for the slab with the adsorbate.", "Its unpaired spin is spread over the slab in r²SCAN+rVV10. A self-trapped state, which could be lower, above all in a hybrid, wasn't searched for.", "With the adsorbate the slab has little or no gap in r²SCAN+rVV10, so the energy may depend more than usual on the cell, the mesh and the functional."]}, "runs_below": "They are those on the slab with its adsorbate, and any that ran out of memory. The references' had like inputs, and are left out with their warnings. The first steps were stopped after six on purpose, which the DFT code can call a failure.", "run_times": ["search for poses with the learned potential PET-MAD-S 1.6.0 and D3 (129 atoms): 479 s on 16 vCPUs (AMD EPYC).", "r²SCAN+rVV10 first steps from several poses in the DFT code (129 atoms): 642 s on 8 vCPUs (AMD EPYC).", "r²SCAN+rVV10 relaxation (129 atoms): 287 s on 8 vCPUs (AMD EPYC).", "r²SCAN+rVV10 forces at displaced structures, for vibrations, in the DFT code (129 atoms): 2,451 s on 8 vCPUs (Intel Xeon).", "r²SCAN+rVV10 single point (129 atoms): 544 s on 8 vCPUs (AMD EPYC).", "rev-vdW-DF2 and RPBE single points (129 atoms): 155 s on 8 vCPUs (AMD EPYC).", "HSE06 single point (129 atoms): 25 s on one H200.", "r²SCAN+rVV10 single point (129 atoms): 699 s on 32 vCPUs (Intel Xeon).", "rev-vdW-DF2 single point (129 atoms): 379 s on 32 vCPUs (AMD EPYC).", "RPBE single point (129 atoms): 161 s on 32 vCPUs (AMD EPYC)."]}